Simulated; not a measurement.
{"formula": "Gd2MgRhO6", "space_group": "P2_1/c", "property": "Mössbauer parameters", "of": {"nucleus": "155Gd"}, "method": {"name": "r²SCAN", "program": "dft", "known_error": "In our tests its isomer shifts missed 17 measured ones by 0.02 mm/s on average, of a range of 0.7."}, "notes": ["The parameters are for atoms at rest. Velocities are for the γ ray of 86.5 keV. The coupling is eQVzz, for the ground level's tabulated quadrupole moment Q of +1270 mb (Stone, IAEA, INDC(NDS)-0833, 2021).", "The isomer shift is against a source in SmPd₃, from the density at the nucleus by a straight line that is fitted to the measured shifts of 17 sites. Thirteen of those sites are in closely related silicides, and none is in an oxide. In our tests on three metals, Vzz was 0.4 to 1.6 times the measured one.", "Spin–orbit coupling is left out, which can move the gradients at and beside Gd. In our tests it moved some heavy elements' by next to nothing, and Bi's in Bi₂Se₃ by over half.", "The gradients are those of the magnetic state, whose order, uneven filling of the orbitals or slight distortion can give a site a gradient or an asymmetry that the structure's symmetry forbids.", "The remaining notes are on the crystal's structure and ground state.", "Without a U, r²SCAN can turn an insulating oxide or halide with moments into a metal.", "r²SCAN can give a metal moments that are too large, or that the real one lacks, and can choose the wrong order."], "caution": "The crystal's structure or ground state is in some doubt; see the notes after the results.", "structure": {"cell": {"a": 5.353, "b": 5.666, "c": 9.352, "beta": 125.17}, "sites": [["Gd", "4e", 0.2684, 0.0687, 0.7478], ["Mg", "2a", 0, 0, 0], ["Rh", "2d", 0.5, 0, 0.5], ["O", "4e", 0.1462, 0.0344, 0.2535], ["O", "4e", 0.2495, 0.6973, 0.0562], ["O", "4e", 0.3699, 0.2038, 0.0557]], "relaxed_in": "r²SCAN", "starting_structure": "a guess, made by putting other elements into another crystal's structure, and relaxing or resizing it with learned potentials"}, "values": {"sites": {"Gd": {"isomer_shift_mm_per_s": 0.53, "quadrupole_coupling_mm_per_s": -5.74, "Vzz_1e21_V_per_m2": -13.0, "asymmetry": 0.24, "Vzz_axis": "at 76° to its shortest bond (to O)"}}}, "ground_state": {"method": "r²SCAN", "program": "dft", "energy_above_hull_meV_per_atom": 2, "magnetic_order": "ferrimagnetic", "kind_of_order_is_decided_in_this_method": false}, "notes_on_the_results": {"notes": ["No hyperfine field is given, since in our tests at Eu and Gd its contact part was 3 to 8 times the whole measured field.", "The remaining notes are on the crystal's structure and ground state.", "The magnetic order is undecided, since the lowest states are too close to rank with confidence.", "The gap depends on the order: in r²SCAN and on the same k-points, another state, with opposed spins and no net moment, has a gap of 0.24 eV.", "The ground state leaves out spin–orbit coupling, which is strong on Rh, and can change or remove the moments, and with them the order and any gap."]}, "run_times": {"this_property": ["r²SCAN single point with electric field gradients, 2 runs (20 atoms, spin-polarised): 2.1 min (378 k-points) and 5.6 min (768 k-points) on 16 vCPUs (Intel Xeon)."]}}